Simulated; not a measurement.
{"formula": "LaBiO3", "space_group": "C2/c", "property": "electronic permittivity and Born charges", "method": {"name": "HSE06 perturbation theory, with the ions held, on the structure from r²SCAN", "program": "dft", "known_error": "In our tests of HSE06 on 19 crystals without moments, the electronic permittivity was typically 2% from the measured one, and at worst 35% too low."}, "notes": ["The indices and the reflectance, at normal incidence, hold well below the gap and above the vibrations, and the polarisability is by Clausius and Mossotti's relation. A single permittivity is a mean over directions, and the single index and the reflectance follow from the mean electronic permittivity. The principal indices are listed lowest first, and the birefringence is their spread.", "Tensors have x along a and y in the plane of a and b, and a Born tensor is that of the atom at its site's listed position, with a row for each direction of the field. An element's sites are numbered in the structure's order.", "The structure's stability wasn't tested in HSE06.", "The values leave out spin–orbit coupling.", "The remaining notes are on the crystal's structure and ground state.", "With spin–orbit coupling a gap in r²SCAN is usually too narrow, so it needn't be nearer the real one than the gap without."], "caution": "The crystal's structure or ground state is in some doubt; see the notes after the results.", "structure": {"cell": {"a": 10.964, "b": 6.591, "c": 11.242, "beta": 108.61}, "sites": [["La", "4c", 0.25, 0.25, 0], ["La", "4e", 0, 0.2439, 0.25], ["Bi", "8f", 0.1347, 0.3526, 0.6375], ["O", "8f", 0.074, 0.3449, 0.0788], ["O", "8f", 0.1491, 0.4564, 0.8185], ["O", "8f", 0.1819, 0.0482, 0.3651]], "relaxed_in": "r²SCAN", "starting_structure": "a calculated one from the Alexandria database"}, "values": {"electronic_permittivity": 3.93, "refractive_index": 1.98, "principal_refractive_indices": [1.92, 2.005, 2.018], "birefringence": 0.097, "reflectance_below_the_gap": 0.108, "electronic_polarisability_Å3_per_formula_unit": 11.3, "electronic_permittivity_tensor": [[4.03, 0, -0.02], [0, 3.69, 0], [-0.02, 0, 4.06]], "born_charges_e": [{"site": "La1", "mean": 4.24, "tensor": [[3.5, -1.09, -0.52], [-1.16, 4.21, 0.07], [-0.26, -0.2, 5.02]]}, {"site": "La2", "mean": 4.08, "tensor": [[4.88, 0, 0.35], [0, 3.86, 0], [-0.05, 0, 3.51]]}, {"site": "Bi", "mean": 3.1, "tensor": [[3.34, -0.33, 0.02], [-0.35, 2.45, -0.16], [0.03, -0.2, 3.51]]}, {"site": "O1", "mean": -2.44, "tensor": [[-2.51, -0.38, 0.23], [0.06, -2.18, -0.06], [0.23, -0.5, -2.61]]}, {"site": "O2", "mean": -2.39, "tensor": [[-1.72, 0.56, 0.23], [0.37, -2.01, 0.46], [0.19, 0.16, -3.43]]}, {"site": "O3", "mean": -2.44, "tensor": [[-3.29, -0.08, -0.39], [0.48, -2.29, 0.66], [-0.3, 0.74, -1.73]]}]}, "ground_state": {"method": "r²SCAN", "program": "dft", "energy_above_hull_meV_per_atom": 89, "magnetic_order": "none"}, "notes_on_the_results": {"notes": ["The remaining notes are on the crystal's structure and ground state.", "The crystal's relaxation began in space group Cc with 20 atoms in the primitive cell, and ended within 0.03 Å of the higher symmetry of space group C2/c.", "Another structure of this formula, one built by analogy with a form of LaAsO₃, in space group P2_1/m, lies 10 meV per atom below the crystal.", "Without spin–orbit coupling, a wide gap in r²SCAN of an oxide of Bi is typically within about 10% of the measured edge of absorption."]}, "run_times": {"this_property": ["HSE06 single point (20 atoms, 9 k-points): 16 s on 16 vCPUs (Intel Xeon).", "HSE06 DFPT permittivity and Born charges with their ground state (20 atoms, 9 k-points, further k-points of its own for the field's response): 65 s on 16 vCPUs (AMD EPYC).", "Together these used 22 vCPU-minutes."]}}